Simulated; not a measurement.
{"material": "amorphous Hf₄₅Si₂₈Mg₁₈Ti₉ oxide", "nominal_atomic_percent": {"Hf": 15.96, "Mg": 6.38, "O": 64.54, "Si": 9.93, "Ti": 3.19}, "how_its_cells_were_made": "The learned potential PET-MAD-S 1.6 cooled 6 melts of about 100 atoms (starting temperature 4200 to 4500 K) at 93 to 99 K/ps, with its pressure corrected to DFT's, to 45% of their starting temperature, and then to 300 K in a few ps. VASP, in r²SCAN+rVV10 without spin, then relaxed each glass's atoms and volume at 0 K. Springs kept the hot anions from pairing. So fast a quench leaves more disorder than a real glass has, and the composition may really crystallise or unmix.", "cell": "Number 3 of 6. One cell's values scatter about the glass's.", "atoms_in_the_cell": {"Hf": 16, "Mg": 6, "O": 64, "Si": 10, "Ti": 3}, "structure": {"method": "A learned potential's quench, last relaxed in r²SCAN+rVV10 by our DFT code.", "cubic_cell_side_angstrom": 10.645, "positions_angstrom": {"Hf": [[9.32, 10.43, 3.14], [9.21, 10.33, 9.97], [4.1, 3.92, 8.17], [9.67, 5.63, 5.62], [4.45, 0.54, 7.63], [1.62, 7.92, 3.5], [0.19, 5.13, 1.03], [1.01, 8.12, 0.19], [6.74, 0.68, 4.96], [6.18, 2.34, 10.08], [1.79, 0.66, 5.5], [4.61, 7.29, 8.11], [9.46, 1.14, 6.65], [0.76, 1.99, 0.91], [7.73, 7.55, 0.33], [1.57, 6.16, 8.16]], "Mg": [[3.79, 2.85, 4.66], [6.98, 7.17, 5.14], [7.33, 3.4, 7.31], [4.88, 5.64, 10.55], [4.23, 9.37, 4.57], [5.04, 7.11, 2.7]], "O": [[0.73, 8.08, 7.33], [3.16, 2.0, 8.42], [2.62, 5.11, 3.7], [0.53, 6.95, 4.94], [7.2, 0.21, 2.96], [5.67, 0.54, 9.39], [10.51, 9.06, 3.79], [2.0, 4.09, 1.23], [10.09, 3.64, 10.5], [7.07, 3.92, 2.56], [3.89, 4.26, 6.1], [7.73, 2.02, 5.98], [2.35, 8.08, 9.14], [10.12, 0.46, 1.31], [7.43, 9.43, 10.21], [3.86, 10.04, 0.26], [0.85, 1.93, 6.95], [6.4, 7.4, 7.07], [8.53, 10.36, 5.1], [6.62, 6.34, 1.72], [8.39, 1.59, 10.24], [4.19, 10.38, 2.93], [5.61, 2.5, 7.84], [3.5, 5.79, 9.03], [0.16, 10.27, 6.3], [10.61, 3.24, 2.4], [5.94, 1.94, 1.34], [2.33, 1.1, 1.56], [5.45, 10.32, 6.03], [2.49, 10.26, 7.44], [8.17, 5.91, 3.99], [9.23, 2.75, 7.98], [5.77, 5.35, 8.22], [3.6, 1.34, 5.89], [5.4, 5.99, 4.53], [5.7, 2.21, 4.08], [3.21, 6.84, 6.66], [8.94, 5.68, 1.46], [10.31, 1.33, 4.25], [3.53, 7.57, 3.94], [8.85, 7.63, 5.93], [1.87, 2.41, 4.24], [0.86, 1.8, 9.59], [0.72, 6.22, 10.05], [8.25, 8.76, 2.26], [1.91, 4.04, 8.3], [8.0, 6.62, 9.2], [0.88, 6.85, 1.88], [5.84, 8.78, 1.41], [4.68, 9.25, 8.41], [0.61, 9.78, 9.46], [7.93, 5.23, 6.78], [8.91, 10.61, 8.08], [10.28, 3.9, 4.89], [3.88, 5.97, 1.53], [10.64, 5.49, 7.26], [6.14, 8.59, 3.96], [4.77, 3.72, 10.15], [7.53, 3.8, 9.51], [4.3, 3.58, 2.63], [5.57, 7.46, 9.98], [9.68, 8.35, 0.13], [2.21, 9.58, 4.65], [2.03, 9.13, 1.75]], "Si": [[8.94, 2.99, 9.55], [7.18, 6.17, 7.89], [0.32, 2.82, 3.94], [1.58, 2.44, 8.3], [3.17, 4.7, 2.21], [6.75, 9.3, 2.63], [1.53, 9.22, 8.21], [7.72, 5.41, 2.53], [5.8, 2.9, 2.61], [3.18, 10.37, 1.7]], "Ti": [[10.31, 8.57, 5.69], [3.75, 5.86, 5.09], [5.42, 9.47, 10.17]]}}, "density": {"method": "The volume that VASP's r²SCAN+rVV10 gave after the learned potential's quench.", "known_error": "It was 4% from the measured density (root mean square) in 45 oxide glasses and dense films.", "g_per_cm3": 6.13}, "thermal_conductivity": {"method": "Calculated by the harmonic theory of Allen and Feldman, in r²SCAN+rVV10 without spin, by our plane-wave PAW DFT code. That relaxed the cell's atoms again at its volume, to 0.003 eV/Å, and found its force constants by perturbation theory, at 500 eV and Γ. They were interpolated to 4×4×4 wavevectors, with the long-ranged forces of the Born charges. A mode's diffusivity sums its couplings to the others by the heat flux, and we gave that sum's delta function a Gaussian's standard deviation of 1.3 meV, which is four spacings of the lower half of the modes. The modes have Bose–Einstein statistics, and the structure is frozen at every temperature. Anharmonicity, the long free paths of sound waves, any electrons' heat and a film's interfaces are left out.", "known_error": "It usually reads low, and it failed its check on films. For about 55 bulk oxide glasses at room temperature, it gave a median 0.8 of the measured value, and 0.65 to 1.1 for eight in ten. About a quarter of those were measured as diffusivities, which we multiplied by our own heat capacities. For 19 oxide and nitride films the median was 0.8 too, but that range was 0.5 to 1.6, and it predicted the changes between one laboratory's films no better than assuming none. In–Zn and In–Ga–Zn oxides read 0.45 to 0.75, and no oxide of Hf or Zr could be checked. Other temperatures are nearly unchecked, and the cold values can be much lower still, as Si₃N₄'s was at 100 K.", "at_300_k_w_per_m_k": 0.71, "along_x_y_and_z_at_300_k_w_per_m_k": [0.71, 0.709, 0.71], "by_temperature_w_per_m_k": {"100 K": 0.343, "150 K": 0.479, "200 K": 0.58, "250 K": 0.655, "300 K": 0.71, "400 K": 0.782, "500 K": 0.825, "600 K": 0.852}}, "dielectric_response": {"method": "Perturbation theory in r²SCAN+rVV10 by our DFT code, on a shifted 2×2×2 mesh, with the ions' part from the harmonic modes at Γ. One soft mode can dominate that part in a cell.", "known_error": "These weren't themselves checked against measurements. In 356 oxide cells both constants were a median 2% above those of a method in VASP, whose static constant erred by about 25% against measured oxides. That one was 1.6 to 1.8 times too high for five of nine films with much La or Zr, and only 0.4 to 0.6 of the four highest measured constants, those of Nb₂O₅, SrTa₂O₆, LaLuO₃ and a bismuth borate.", "electronic_dielectric_constant": 3.57, "static_dielectric_constant": 12.2, "mean_born_charges_e": {"Hf": 4.78, "Mg": 2.2, "O": -2.15, "Si": 3.51, "Ti": 4.34}}, "run_times": ["r²SCAN+rVV10 relaxation, perturbation theory with a field and Allen–Feldman sums in our DFT code (99 atoms): 720 s on 16 vCPUs (AMD EPYC)."]}